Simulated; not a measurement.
{"formula": "KOH·4H2O", "space_group": "P2_1/c", "property": "phonon spectrum", "method": {"name": "harmonic phonons by finite displacements in r²SCAN+rVV10", "program": "The DFT code for the forces and phonopy 4.13 for the interpolation, with our own scripts for the force constants and sums", "known_error": "In our tests of r²SCAN on insulators without moments, the highest optical frequency at Γ, without any longitudinal shift, was typically 1.3% from the measured one (91 crystals) and the entropy at 298 K 1.2% (62), with nine in ten within about 6 and 4%, but one soft polar mode was 30% too low."}, "notes": ["The force constants are from frozen waves at 8 distinct wavevectors, on a superlattice that is at least 13 Å across.", "The LO–TO splitting is from Born charges and ε∞ found by perturbation theory with r²SCAN.", "The optical frequencies at Γ are without the shift of the longitudinal modes.", "The sums over the modes are given whether or not the crystal survives to each temperature, and leave out anharmonicity and thermal expansion.", "An instability between the calculated wavevectors could be missed, as could a weak one to a uniform strain.", "The Debye temperature is that of a Debye spectrum with the same mean frequency, and can lie far from the usual one, which rests on the sound waves.", "The dispersion's lines are in the reciprocal axes of the conventional cell, and run from Γ up to the wave that doubles the primitive cell. A point with * is interpolated, which is least sure for the lowest branches, and can make a real mode imaginary. At ζ = 0 the longitudinal modes have their shift for that direction. Only the lowest and the highest modes are listed, and … stands for the rest.", "Wavevectors q are in the reciprocal axes of the conventional cell.", "The remaining notes are on the crystal's structure and ground state.", "The gap in r²SCAN+rVV10 is typically 20 to 30% too narrow, by our tests."], "caution": "Some of these results are doubtful; see the notes after them.", "values": {"has_imaginary_modes": null, "highest_frequency_cm-1": 3682, "optical_frequencies_at_gamma_cm-1": [44, 52, 63, 66, 75, 77, 77, 82, 85, 89, 91, 94, 100, 103, 103, 108, 109, 114, 119, 119, 126, 131, 132, 135, 137, 142, 143, 145, 148, 155, 156, 160, 168, 169, 172, 173, 173, 181, 184, 185, 189, 197, 199, 202, 208, 230, 230, 234, 235, 240, 242, 246, 248, 255, 276, 286, 295, 299, 300, 301, 305, 310, 322, 333, 336, 389, 394, 398, 398, 558, 560, 560, 563, 565, 585, 597, 600, 614, 617, 630, 630, 634, 644, 668, 679, 681, 708, 713, 721, 721, 728, 734, 748, 750, 757, 769, 777, 807, 814, 821, 828, 831, 837, 866, 868, 890, 903, 932, 934, 953, 957, 964, 967, 987, 994, 1017, 1017, 1036, 1049, 1055, 1067, 1088, 1095, 1116, 1120, 1628, 1631, 1632, 1635, 1644, 1651, 1668, 1674, 1678, 1684, 1718, 1720, 1729, 1730, 1743, 1746, 2898, 2899, 2947, 2949, 2958, 2972, 2989, 3016, 3076, 3084, 3100, 3129, 3232, 3238, 3253, 3254, 3316, 3317, 3317, 3322, 3397, 3400, 3402, 3409, 3436, 3443, 3444, 3472, 3593, 3597, 3598, 3599, 3670, 3672, 3676, 3679], "highest_longitudinal_frequency_at_gamma_cm-1": 3682, "frequencies_at_zone_boundary_cm-1": {"q = (0, 1/2, 0)": [27, 27, 36, 36, 62, 62, 65, 65, 75, 75, 87, 87, 90, 90, 98, 98, 103, 103, 113, 113, 116, 116, 128, 128, 131, 131, 133, 133, 136, 136, 142, 142, 155, 155, 164, 164, 167, 167, 179, 179, 186, 186, 193, 193, 199, 199, 206, 206, 232, 232, 234, 234, 240, 240, 250, 250, 270, 270, 297, 297, 301, 301, 310, 310, 319, 319, 328, 328, 392, 392, 399, 399, 560, 560, 564, 564, 571, 571, 602, 602, 617, 617, 630, 630, 638, 638, 680, 680, 709, 709, 713, 713, 724, 724, 744, 744, 751, 751, 775, 775, 810, 810, 830, 830, 852, 852, 860, 860, 888, 888, 948, 948, 949, 949, 966, 966, 991, 991, 1020, 1020, 1041, 1041, 1062, 1062, 1091, 1091, 1118, 1118, 1629, 1629, 1634, 1634, 1649, 1649, 1671, 1671, 1682, 1682, 1719, 1719, 1730, 1730, 1745, 1745, 2898, 2898, 2948, 2948, 2981, 2981, 3019, 3019, 3080, 3080, 3133, 3133, 3235, 3235, 3254, 3254, 3317, 3317, 3323, 3323, 3398, 3398, 3410, 3410, 3440, 3440, 3471, 3471, 3597, 3597, 3598, 3598, 3671, 3671, 3679, 3679], "q = (1/2, 0, 0)": [28, 50, 52, 59, 64, 67, 68, 68, 72, 72, 79, 81, 83, 83, 88, 94, 99, 101, 104, 114, 118, 120, 123, 132, 134, 135, 136, 143, 143, 144, 144, 146, 152, 157, 164, 165, 167, 167, 175, 175, 182, 184, 188, 190, 193, 196, 198, 212, 223, 230, 231, 236, 241, 253, 253, 253, 255, 276, 280, 293, 302, 303, 303, 309, 311, 321, 332, 333, 392, 394, 397, 398, 555, 557, 560, 565, 575, 584, 604, 605, 609, 615, 631, 634, 642, 646, 677, 677, 682, 707, 710, 715, 720, 731, 737, 748, 755, 758, 770, 771, 810, 817, 819, 822, 828, 848, 852, 871, 885, 902, 928, 934, 946, 948, 962, 969, 987, 991, 1015, 1016, 1036, 1049, 1058, 1072, 1098, 1101, 1121, 1123, 1634, 1635, 1637, 1637, 1651, 1657, 1660, 1662, 1672, 1680, 1722, 1724, 1726, 1728, 1745, 1746, 2898, 2899, 2951, 2958, 2962, 2974, 2984, 3011, 3079, 3082, 3101, 3114, 3244, 3244, 3247, 3250, 3317, 3325, 3329, 3333, 3398, 3399, 3404, 3411, 3439, 3441, 3443, 3460, 3597, 3603, 3607, 3610, 3672, 3672, 3676, 3680], "q = (0, 1/2, 1/2)": [44, 44, 50, 50, 64, 64, 68, 68, 79, 79, 88, 88, 88, 88, 100, 100, 103, 103, 112, 112, 113, 113, 126, 126, 131, 131, 135, 135, 146, 146, 147, 147, 152, 152, 161, 161, 172, 172, 176, 176, 182, 182, 186, 186, 196, 196, 202, 202, 231, 231, 233, 233, 245, 245, 246, 246, 262, 262, 290, 290, 298, 298, 316, 316, 331, 331, 336, 336, 391, 391, 396, 396, 560, 560, 562, 562, 575, 575, 598, 598, 613, 613, 632, 632, 648, 648, 660, 660, 703, 703, 705, 705, 726, 726, 736, 736, 769, 769, 783, 783, 809, 809, 820, 820, 854, 854, 861, 861, 911, 911, 928, 928, 950, 950, 963, 963, 992, 992, 1021, 1021, 1041, 1041, 1064, 1064, 1076, 1076, 1132, 1132, 1628, 1628, 1631, 1631, 1652, 1652, 1672, 1672, 1678, 1678, 1726, 1726, 1727, 1727, 1741, 1741, 2899, 2899, 2950, 2950, 2988, 2988, 3021, 3021, 3090, 3090, 3111, 3111, 3247, 3247, 3247, 3247, 3317, 3317, 3320, 3320, 3398, 3398, 3412, 3412, 3448, 3448, 3453, 3453, 3595, 3595, 3598, 3598, 3670, 3670, 3680, 3680], "q = (0, 0, 1/2)": [49, 49, 54, 54, 60, 60, 70, 70, 77, 77, 85, 85, 91, 91, 100, 100, 107, 107, 108, 108, 116, 116, 119, 119, 129, 129, 138, 138, 145, 145, 146, 146, 152, 152, 164, 164, 170, 170, 172, 172, 185, 185, 186, 186, 195, 195, 211, 211, 223, 223, 233, 233, 244, 244, 251, 251, 259, 259, 291, 291, 301, 301, 316, 316, 333, 333, 338, 338, 385, 385, 400, 400, 559, 559, 562, 562, 574, 574, 601, 601, 613, 613, 631, 631, 644, 644, 662, 662, 696, 696, 714, 714, 723, 723, 739, 739, 771, 771, 776, 776, 808, 808, 821, 821, 842, 842, 884, 884, 902, 902, 921, 921, 954, 954, 966, 966, 991, 991, 1021, 1021, 1042, 1042, 1062, 1062, 1077, 1077, 1131, 1131, 1628, 1628, 1631, 1631, 1652, 1652, 1672, 1672, 1678, 1678, 1726, 1726, 1727, 1727, 1741, 1741, 2899, 2899, 2964, 2964, 2966, 2966, 3034, 3034, 3092, 3092, 3107, 3107, 3247, 3247, 3248, 3248, 3317, 3317, 3319, 3319, 3398, 3398, 3413, 3413, 3441, 3441, 3457, 3457, 3594, 3594, 3598, 3598, 3670, 3670, 3680, 3680], "q = (1/2, 1/2, 0)": [49, 49, 56, 56, 63, 63, 66, 66, 70, 70, 76, 76, 84, 84, 97, 97, 103, 103, 110, 110, 124, 124, 125, 125, 130, 130, 136, 136, 142, 142, 144, 144, 151, 151, 162, 162, 172, 172, 175, 175, 180, 180, 191, 191, 198, 198, 206, 206, 224, 224, 231, 231, 244, 244, 251, 251, 271, 271, 294, 294, 304, 304, 311, 311, 315, 315, 328, 328, 392, 392, 398, 398, 559, 559, 565, 565, 570, 570, 608, 608, 615, 615, 633, 633, 639, 639, 673, 673, 704, 704, 714, 714, 731, 731, 740, 740, 749, 749, 774, 774, 811, 811, 822, 822, 849, 849, 853, 853, 886, 886, 937, 937, 950, 950, 962, 962, 987, 987, 1018, 1018, 1042, 1042, 1067, 1067, 1097, 1097, 1122, 1122, 1636, 1636, 1637, 1637, 1652, 1652, 1661, 1661, 1677, 1677, 1724, 1724, 1725, 1725, 1746, 1746, 2899, 2899, 2956, 2956, 2974, 2974, 2997, 2997, 3079, 3079, 3108, 3108, 3243, 3243, 3250, 3250, 3319, 3319, 3332, 3332, 3398, 3398, 3408, 3408, 3442, 3442, 3452, 3452, 3602, 3602, 3605, 3605, 3672, 3672, 3678, 3678], "q = (1/2, 0, 1/2)": [50, 50, 62, 62, 69, 69, 74, 74, 79, 79, 82, 82, 93, 93, 100, 100, 103, 103, 105, 105, 112, 112, 121, 121, 129, 129, 134, 134, 141, 141, 144, 144, 159, 159, 164, 164, 168, 168, 172, 172, 183, 183, 194, 194, 197, 197, 206, 206, 229, 229, 231, 231, 234, 234, 249, 249, 262, 262, 290, 290, 300, 300, 316, 316, 331, 331, 335, 335, 385, 385, 399, 399, 553, 553, 570, 570, 573, 573, 606, 606, 610, 610, 632, 632, 644, 644, 665, 665, 696, 696, 715, 715, 726, 726, 734, 734, 772, 772, 779, 779, 802, 802, 817, 817, 851, 851, 874, 874, 904, 904, 916, 916, 947, 947, 964, 964, 987, 987, 1020, 1020, 1044, 1044, 1066, 1066, 1082, 1082, 1133, 1133, 1633, 1633, 1639, 1639, 1651, 1651, 1665, 1665, 1673, 1673, 1721, 1721, 1732, 1732, 1740, 1740, 2899, 2899, 2960, 2960, 2969, 2969, 3007, 3007, 3083, 3083, 3102, 3102, 3236, 3236, 3256, 3256, 3321, 3321, 3324, 3324, 3398, 3398, 3410, 3410, 3441, 3441, 3452, 3452, 3597, 3597, 3605, 3605, 3670, 3670, 3680, 3680], "q = (1/2, 1/2, 1/2)": [54, 54, 59, 59, 67, 67, 74, 74, 80, 80, 83, 83, 87, 87, 94, 94, 100, 100, 104, 104, 118, 118, 122, 122, 135, 135, 135, 135, 138, 138, 147, 147, 155, 155, 163, 163, 173, 173, 174, 174, 180, 180, 187, 187, 200, 200, 212, 212, 227, 227, 231, 231, 239, 239, 242, 242, 264, 264, 290, 290, 296, 296, 317, 317, 331, 331, 333, 333, 392, 392, 394, 394, 553, 553, 568, 568, 573, 573, 604, 604, 610, 610, 634, 634, 648, 648, 666, 666, 700, 700, 704, 704, 732, 732, 733, 733, 770, 770, 778, 778, 808, 808, 814, 814, 860, 860, 860, 860, 912, 912, 912, 912, 953, 953, 959, 959, 985, 985, 1021, 1021, 1042, 1042, 1068, 1068, 1082, 1082, 1133, 1133, 1633, 1633, 1639, 1639, 1651, 1651, 1666, 1666, 1673, 1673, 1721, 1721, 1732, 1732, 1740, 1740, 2899, 2899, 2950, 2950, 2986, 2986, 3000, 3000, 3084, 3084, 3103, 3103, 3237, 3237, 3256, 3256, 3319, 3319, 3326, 3326, 3398, 3398, 3410, 3410, 3445, 3445, 3449, 3449, 3598, 3598, 3604, 3604, 3670, 3670, 3680, 3680]}, "dispersion_cm-1": {"(ζ, 0, 0)": {"ζ = 0": [0, 0, 0, 44, 52, 63, 66, 75, 77, 81, 82, 85, 89, 91, 94, 100, 103, "…", 3621, 3670, 3672, 3677, 3680], "ζ = 1/4*": [21, 31, 45, 52, 57, 61, 65, 71, 77, 78, 81, 82, 82, 88, 90, "…", 3617, 3671, 3672, 3676, 3680], "ζ = 1/2": [28, 50, 52, 59, 64, 67, 68, 68, 72, 72, 79, 81, 83, 83, 88, "…", 3610, 3672, 3672, 3676, 3680]}, "(0, ζ, 0)": {"ζ = 0": [0, 0, 0, 44, 57, 63, 66, 76, 77, 77, 81, 85, 89, 91, 95, 100, 103, "…", 3599, 3670, 3672, 3679, 3680], "ζ = 1/4*": [14, 20, 27, 47, 49, 63, 68, 72, 75, 78, 80, 89, 90, 90, 94, "…", 3599, 3670, 3671, 3679, 3679], "ζ = 1/2": [27, 27, 36, 36, 62, 62, 65, 65, 75, 75, 87, 87, 90, 90, 98, 98, 103, 103, 113, 113, 116, 116, 128, 128, 131, 131, 133, 133, 136, 136, "…", 3471, 3471, 3597, 3597, 3598, 3598, 3671, 3671, 3679, 3679]}, "(0, 0, ζ)": {"ζ = 0": [0, 0, 0, 44, 52, 63, 66, 75, 77, 77, 81, 85, 89, 91, 94, 100, 103, "…", 3599, 3670, 3672, 3677, 3681], "ζ = 1/4*": [28, 29, 50, 56, 58, 61, 65, 68, 73, 82, 83, 86, 87, 92, 95, "…", 3598, 3670, 3671, 3678, 3680], "ζ = 1/2": [49, 49, 54, 54, 60, 60, 70, 70, 77, 77, 85, 85, 91, 91, 100, 100, 107, 107, 108, 108, 116, 116, 119, 119, 129, 129, 138, 138, 145, 145, "…", 3457, 3457, 3594, 3594, 3598, 3598, 3670, 3670, 3680, 3680]}}, "density_of_states": {"bin_width_cm-1": 200, "percent_of_modes": [25, 15, 4, 12, 10, 6, 0, 0, 9, 0, 0, 0, 0, 0, 4, 3, 6, 5, 3]}, "mean_frequency_cm-1": 1135, "mean_frequency_by_element_cm-1": {"K": 118, "O": 350, "H": 1684}, "debye_temperature_of_the_mean_frequency_K": 2177, "widest_gap_cm-1": 1152, "branch_groups": [{"branches": 48, "range_cm-1": [0, 215], "kinetic_energy_percent": {"O": 70, "K": 24}}, {"branches": 20, "range_cm-1": [222, 346], "kinetic_energy_percent": {"O": 89}}, {"branches": 4, "range_cm-1": [384, 400], "kinetic_energy_percent": {"O": 90}}, {"branches": 6, "range_cm-1": [551, 585], "kinetic_energy_percent": {"H": 96}}, {"branches": 4, "range_cm-1": [597, 621], "kinetic_energy_percent": {"H": 97}}, {"branches": 4, "range_cm-1": [630, 648], "kinetic_energy_percent": {"H": 97}}, {"branches": 14, "range_cm-1": [659, 783], "kinetic_energy_percent": {"H": 96}}, {"branches": 16, "range_cm-1": [801, 972], "kinetic_energy_percent": {"H": 97}}, {"branches": 2, "range_cm-1": [984, 999], "kinetic_energy_percent": {"H": 97}}, {"branches": 2, "range_cm-1": [1015, 1022], "kinetic_energy_percent": {"H": 97}}, {"branches": 6, "range_cm-1": [1036, 1102], "kinetic_energy_percent": {"H": 97}}, {"branches": 2, "range_cm-1": [1116, 1133], "kinetic_energy_percent": {"H": 97}}, {"branches": 10, "range_cm-1": [1628, 1685], "kinetic_energy_percent": {"H": 94}}, {"branches": 4, "range_cm-1": [1718, 1733], "kinetic_energy_percent": {"H": 95}}, {"branches": 2, "range_cm-1": [1740, 1746], "kinetic_energy_percent": {"H": 95}}, {"branches": 2, "range_cm-1": [2898, 2899], "kinetic_energy_percent": {"H": 91}}, {"branches": 8, "range_cm-1": [2947, 3092], "kinetic_energy_percent": {"H": 94}}, {"branches": 2, "range_cm-1": [3100, 3144], "kinetic_energy_percent": {"H": 94}}, {"branches": 4, "range_cm-1": [3232, 3264], "kinetic_energy_percent": {"H": 94}}, {"branches": 4, "range_cm-1": [3316, 3341], "kinetic_energy_percent": {"H": 94}}, {"branches": 4, "range_cm-1": [3397, 3424], "kinetic_energy_percent": {"H": 95}}, {"branches": 4, "range_cm-1": [3436, 3472], "kinetic_energy_percent": {"H": 94}}, {"branches": 4, "range_cm-1": [3593, 3621], "kinetic_energy_percent": {"H": 94}}, {"branches": 4, "range_cm-1": [3670, 3682], "kinetic_energy_percent": {"H": 94}}], "zero_point_energy_meV_per_atom": 211.1, "vibrational_free_energy_meV_per_atom": {"50 K": 211, "100 K": 209, "200 K": 202, "298 K": 190, "600 K": 129, "1000 K": 10}, "vibrational_entropy_J_per_K_mol_atoms": {"50 K": 1.5, "100 K": 4.5, "200 K": 9.8, "298 K": 14.1, "600 K": 24.0, "1000 K": 33.0}, "isochoric_heat_capacity_J_per_K_mol_atoms": {"50 K": 2.8, "100 K": 6.0, "200 K": 9.5, "298 K": 11.9, "600 K": 16.3, "1000 K": 19.2}, "isochoric_specific_heat_at_298_K_J_per_g_K": 1.39, "mean_on_site_force_constant_N_per_m": {"K": 41, "O": 477, "H": 248}, "rms_displacement_along_one_axis_at_298_K_Å": null, "rms_displacement_along_one_axis_at_0_K_Å": null, "rms_displacement_by_axis_at_298_K_Å": null}, "structure": {"cell": {"a": 6.83, "b": 10.943, "c": 7.088, "beta": 98.21}, "sites": [["K", "4e", 0.0836, 0.1566, 0.1485], ["O", "4e", 0.0506, 0.0775, 0.7773], ["O", "4e", 0.1575, 0.6633, 0.0562], ["O", "4e", 0.3415, 0.1836, 0.4778], ["O", "4e", 0.3735, 0.6353, 0.5143], ["O", "4e", 0.4301, -0.0008, 0.717], ["H", "4e", 0.0298, 0.6027, 0.8426], ["H", "4e", 0.1789, 0.0552, 0.7431], ["H", "4e", 0.2393, 0.7364, 0.0458], ["H", "4e", 0.2535, 0.5998, 0.1094], ["H", "4e", 0.3849, 0.12, 0.5757], ["H", "4e", 0.4471, 0.2451, 0.4866], ["H", "4e", 0.3928, 0.5871, 0.3983], ["H", "4e", 0.4388, 0.585, 0.6239], ["H", "4e", 0.4767, 0.0483, 0.344]], "relaxed_in": "r²SCAN+rVV10", "starting_structure": "a measured one from the Crystallography Open Database"}, "ground_state": {"method": "r²SCAN+rVV10", "program": "dft", "energy_above_hull_meV_per_atom": 0, "magnetic_order": "none"}, "notes_on_the_results": {"notes": ["The zone's boundary is listed only where a wave doubles the cell. The softest mode there has 56% of its kinetic energy on O and 38% on K, and moves the atoms mostly along a.", "A mode at Γ or on the zone's boundary is too soft, beside the calculation's noise, to be sure of its frequency or that it's real, so the displacements are unsettled and may be far off, and the sums at 50 to 200 K are less sure than the rest.", "The remaining notes are on the crystal's structure and ground state.", "Its volume ends 6% smaller than in the measured structure from which it began. The calculation leaves out thermal and zero-point expansion."]}, "run_times": {"this_property": ["r²SCAN+rVV10 single point, 409 runs: from 9 s (60 atoms, 32 k-points) to 62 s (120 atoms, 16 k-points) on 16 vCPUs, summing to 2.8 h.", "r²SCAN DFPT permittivity and Born charges with their ground state (60 atoms, 24 k-points, further k-points of its own for the field's response): 33 s on 16 vCPUs (Intel Xeon).", "phonopy, phonon spectrum and thermal properties from given force constants (60 atoms): 55 s on 4 vCPUs (Intel Xeon).", "phonopy, phonon density of states from given force constants (60 atoms): 6 s on 4 vCPUs (Intel Xeon).", "phonopy, phonon dispersion from given force constants (60 atoms): 4 s on 4 vCPUs (Intel Xeon).", "Together these used 45 vCPU-hours."]}}